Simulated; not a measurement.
{"formula": "LaSnBi3", "space_group": "Pbcm", "property": "plasma frequency and Fermi velocity", "method": {"name": "r²SCAN+rVV10", "program": "The DFT code and BoltzTraP2 26.3.1", "known_error": "In our tests on 28 metals, its plasma frequencies missed the measured ones by 13% in the median and were mostly too high, most of all in the magnets Fe and FeSn, at 1.7 and 2.6 times the measured."}, "notes": ["BoltzTraP2 interpolated the bands from 7980 irreducible k-points. The sums over the Fermi surface are at 300 K, without spin–orbit coupling. The plasma frequency is Drude's, unscreened. All electrons are taken to have one mean free path λ, which isn't calculated. Correlations that make electrons heavier are left out."], "structure": {"cell": {"a": 14.806, "b": 6.42, "c": 6.616}, "sites": [["La", "4d", 0.1756, 0.0029, 0.25], ["Sn", "4c", 0.3871, 0.25, 0], ["Bi", "4c", 0.0005, 0.25, 0], ["Bi", "4d", 0.2306, 0.5049, 0.25], ["Bi", "4d", 0.4056, 0.8063, 0.25]], "relaxed_in": "r²SCAN+rVV10", "starting_structure": "a calculated one from the Alexandria database"}, "values": {"plasma_frequency_eV": 4.0, "rms_fermi_velocity_1e5_m_per_s": 7.13, "resistivity_times_mean_free_path_1e-16_ohm_m2": 25.2, "lowest_plasma_frequency_eV": 1.41, "highest_plasma_frequency_eV": 5.26, "resistivity_times_mean_free_path_along_best_axis_1e-16_ohm_m2": 15.5, "resistivity_times_mean_free_path_along_worst_axis_1e-16_ohm_m2": 115}, "ground_state": {"method": "r²SCAN+rVV10", "program": "dft", "energy_above_hull_meV_per_atom": 78, "magnetic_order": "none"}, "notes_on_the_results": {"notes": ["The plasma frequency is 5.26 eV along b, 4.27 along c and 1.41 along a, with a root mean square of 4.00. On their own k-mesh, these sums have 0.38 states per eV and atom at the Fermi level.", "The resistivity times λ is 15.5 × 10⁻¹⁶ Ω m² along b, 21.8 along c and 115 along a, with a harmonic mean of 25.2."]}, "run_times": {"this_property": ["r²SCAN+rVV10 single point with band energies, 22 runs (20 atoms, 72 k-points): from 32 s (bands at 72 k-points) to 6.7 min (bands at 998 k-points) on 16 vCPUs, summing to 79 min.", "BoltzTraP2, band interpolation and Boltzmann transport, 6 runs (20 atoms, 11 bands): from 2 s (36 irreducible k-points) to 53 s (3,003 irreducible k-points) on 4 vCPUs (AMD EPYC), summing to 77 s.", "BoltzTraP2, band interpolation and Boltzmann transport (20 atoms, 11 bands, 7,980 irreducible k-points): 3.9 min on 32 vCPUs (AMD EPYC).", "Together these used 23 vCPU-hours."]}}